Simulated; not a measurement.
{"formula": "Ca2Pd7Al12", "space_group": "P-6", "property": "relaxed structure and formation energy", "method": {"name": "r²SCAN", "program": "dft", "known_error": "On alloys and other crystals with few anions or none in our tests, it missed measured formation enthalpies by 0.05 eV per atom and volumes by 1.5% on average. Its competing phases and elements may have used any of our builds. Put on one zero, their energies agreed within 0.13 meV per atom in nine of ten, but about one magnetic run in fifty ended in another state."}, "notes": ["A learned potential took the relaxation's first steps, and DFT finished it. No distortion of lower symmetry was looked for, except any that an order of spins or orbitals brings, so the crystal may be unstable against one.", "The hull is built from a list of measured and predicted phases of these elements, in the same method. Most of those were relaxed by a learned potential and then loosely by DFT, which in a few left the potential's cell as it was.", "In our tests the cohesive energies of 22 transition metals missed by 0.4 eV per atom on average, and a compound carries its elements' errors in proportion.", "The states at the Fermi level are averaged over about 0.1 eV.", "A label such as Ca1 counts that element's sites, in the structure's order.", "The formation energy is relative to fcc Ca, fcc Pd (ferromagnetic in r²SCAN, unlike the real metal; the moments lower that metal by about 10 meV per Pd atom) and fcc Al.", "Our list of phases has no other structure of this formula, so none was compared."], "values": {"formation_energy_eV_per_atom": -0.748, "energy_above_hull_meV_per_atom": 27, "cohesive_energy_eV_per_atom": 4.37, "band_gap_eV": 0.0, "states_at_fermi_level_per_eV_per_atom": 0.34, "unenhanced_sommerfeld_coefficient_mJ_per_K2_per_mol_of_atoms": 0.8, "density_g_per_cm3": 5.4, "volume_Å3_per_atom": 16.83, "magnetic_order": "none", "dimensions_of_bonding": 3, "is_polar": false, "nearest_neighbours_Å": {"Pd–Al": 2.5, "Ca–Al": 3.19, "Ca–Pd": 3.21}, "neighbours": {"Ca1": "6 Pd at 3.21 Å and 12 Al (3 at 3.21, 3 at 3.34 and 6 at 3.42 Å)", "Ca2": "9 Al (6 at 3.19 and 3 at 3.53 Å) and 6 Pd at 3.46 Å", "Pd1": "9 Al (3 at 2.50 and 6 at 2.70 Å) and 3 Pd at 3.02 Å [distorted anticuboctahedron]", "Pd2": "8 Al at 2.54 to 2.98 Å, 1 Pd at 3.02 Å and 2 Ca at 3.46 Å", "Pd3": "7 Al at 2.53 to 2.64 Å and 2 Ca at 3.21 Å", "Al1": "4 Pd (1 at 2.57, 2 at 2.59 and 1 at 2.64 Å), 3 Al at 2.80 Å and 3 Ca (2 at 3.19 and 1 at 3.34 Å)", "Al2": "5 Pd (4 at 2.50 to 2.61 and 1 at 2.98 Å), 5 Al (1 at 2.80, 2 at 2.81 and 2 at 2.82 Å) and 1 Ca at 3.21 Å", "Al3": "4 Pd (1 at 2.53, 1 at 2.64 and 2 at 2.74 Å), 5 Al (1 at 2.74, 2 at 2.80 and 2 at 2.81 Å) and 3 Ca (2 at 3.42 and 1 at 3.53 Å)", "Al4": "5 Pd (2 at 2.54, 1 at 2.56 and 2 at 2.70 Å) and 5 Al (1 at 2.74, 2 at 2.82 and 2 at 2.96 Å)"}, "lowest_mixture_of_other_formulas": [{"formula": "Ca2Pd3Al9", "space_group": "Cmcm", "share_of_atoms": 0.5, "formation_energy_eV_per_atom": -0.659, "structure_is_by_analogy": true}, {"formula": "PdAl", "space_group": "P2_13", "share_of_atoms": 0.357, "formation_energy_eV_per_atom": -0.926, "structure_is_from": "the Materials Project"}, {"formula": "CaPd2Al3", "space_group": "P6/mmm", "share_of_atoms": 0.143, "formation_energy_eV_per_atom": -0.808}], "energy_above_that_mixture_meV_per_atom": 27}, "structure": {"cell": {"a": 9.879, "c": 4.183}, "sites": [["Ca", "1a", 0, 0, 0], ["Ca", "1d", "1/3", "2/3", 0.5], ["Pd", "1e", "2/3", "1/3", 0], ["Pd", "3j", 0.0151, 0.4615, 0], ["Pd", "3k", 0.2482, 0.2435, 0.5], ["Al", "3j", 0.1578, 0.7694, 0], ["Al", "3j", 0.3749, 0.206, 0], ["Al", "3k", 0.0133, 0.2808, 0.5], ["Al", "3k", 0.5468, 0.412, 0.5]], "relaxed_in": "r²SCAN", "before_relaxation": {"source": "a calculated one from the Alexandria database", "space_group": "P-6", "cell": {"a": 9.978, "c": 4.18}, "sites": [["Ca", "1a", 0, 0, 0], ["Ca", "1d", "1/3", "2/3", 0.5], ["Pd", "1e", "2/3", "1/3", 0], ["Pd", "3j", 0.0176, 0.4609, 0], ["Pd", "3k", 0.2467, 0.24, 0.5], ["Al", "3j", 0.1561, 0.7665, 0], ["Al", "3j", 0.3744, 0.2031, 0], ["Al", "3k", 0.0159, 0.2825, 0.5], ["Al", "3k", 0.5448, 0.4119, 0.5]]}}, "notes_on_the_results": {"notes": ["The relaxed crystal is itself among the listed phases, one from Alexandria.", "No lower state came from starting with parallel spins."]}, "run_times": {"relaxation_and_ground_state": ["The learned potential PET-MAD, first guess at the structure, which DFT may not use (21 atoms): 12 s on 4 vCPUs (Intel Xeon).", "r²SCAN single point, 2 runs (21 atoms): 22 s (144 k-points, light settings) and 33 s (54 k-points, spin-polarised) on 4 vCPUs (AMD EPYC).", "r²SCAN single point, 3 runs (21 atoms): from 14 s (300 k-points) to 15 s (144 k-points, spin-polarised, light settings) on 16 vCPUs (AMD EPYC), summing to 43 s.", "r²SCAN relaxation, 2 runs (21 atoms): 15 s (144 k-points, 5 steps) and 19 s (300 k-points, 4 steps) on 16 vCPUs (AMD EPYC).", "r²SCAN single point with band energies (21 atoms, 160 k-points, bands at 109 k-points): 30 s on 16 vCPUs (AMD EPYC).", "Together these used 33 vCPU-minutes."]}}